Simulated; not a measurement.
{"formula": "Ir4InSn6", "space_group": "I-42m", "property": "optical response and colour of a metal", "method": {"name": "r²SCAN", "program": "dft", "known_error": "In our tests on 21 metals, its reflectance near 633 nm missed the measured one by 4 percentage points in the median, but by 19 to 28 in copper, TiN and AuAl₂, and in an earlier test by 38 in VN."}, "notes": ["The spectrum is that of independent particles, without local fields or spin–orbit coupling. The free electrons' damping isn't calculated, but taken as 0.1 eV. The transitions between bands are smeared by 0.1 eV, and their lifetimes, which would smooth peaks and dips, are left out.", "A reflectance is a flat surface's at normal incidence, and the colour is that of its mirror reflection in daylight. They and ε are means over polarisations. The film is free-standing and has that mean ε, and the sunlight is AM1.5G. The sphere is far smaller than the wavelength, and a value for a range is a mean over photon energy. The dip is the lowest clear local minimum from 390 to 750 nm, and its place is only rough.", "The lowest plasmon is taken as the first energy at which ε₁ rises through zero with an ε₂ under 2, or under 5 if that zero is sharp. The strongest peak of energy loss can lie far higher. Over 8 eV ε₁ often grazes zero, so the plasmon can be many eV wide, and another zero could have counted. Its energy hasn't been tested against measurement."], "structure": {"cell": {"a": 6.956, "c": 9.723}, "sites": [["Ir", "8i", 0.1907, 0.1907, 0.4231], ["In", "2a", 0, 0, 0], ["Sn", "4c", 0, 0.5, 0], ["Sn", "8i", 0.1559, 0.1559, 0.7056]], "relaxed_in": "r²SCAN", "starting_structure": "a calculated one from the Alexandria database"}, "values": {"unscreened_plasma_energy_of_free_electrons_eV": 3.05, "least_unscreened_plasma_energy_over_polarisations_eV": 1.82, "polarisation_of_plasmon_and_onset": "across c", "lowest_plasmon_eV": 16.2, "interband_onset_eV": null, "reflectance_percent": {"450 nm": 45, "550 nm": 42, "633 nm": 40, "650 nm": 40}, "permittivity_at_633_nm": {"ε1": 10, "ε2": 12}, "dip_in_reflectance": {"wavelength_nm": 670, "reflectance_percent": 40}, "interband_ε2": {"0.5 eV": 50, "0.75 eV": 21, "1 eV": 17, "1.25 eV": 15, "1.5 eV": 15, "2 eV": 12, "3 eV": 19, "5 eV": 12}, "colour_CIELAB": {"L*": 71, "a*": -1, "b*": -4, "C*": 4}, "sunlight_absorbed_by_an_opaque_piece_percent": 53, "daylight_through_a_10_nm_film_percent": 29, "width_of_hyperbolic_range_eV": 0.0, "absorption_of_a_small_sphere_in_water_um2_per_um3": {"400 to 700 nm": 9.1, "700 to 1350 nm": 6.5}, "mean_interband_ε2_from_800_to_2500_nm": 20}, "ground_state": {"method": "r²SCAN", "program": "dft", "energy_above_hull_meV_per_atom": 80, "magnetic_order": "none"}, "notes_on_the_results": {"notes": ["The free electrons' plasma energy is 3.05 eV (3.5 across c and 1.8 along c). The plasmon is given for light polarised across c, where the crystal conducts best. That polarisation's ε₁ first rises through zero at 1.13 eV, but with an ε₂ of 17 that is too damped to count as a plasmon. The lowest zero that is sharp, or has little loss, is the plasmon at 16.20 eV.", "Up to 8 eV, the mean ε₂ of the transitions between bands has a local peak of 20 at 3.4 eV. For light polarised across c, the ε₂ of the transitions between bands is already over 1 at 0.3 eV, the lowest energy that is looked at, so no onset is given. A clear window, in which it stays under 1 just above the plasmon, is looked for only where the plasmon lies under 5 eV.", "The absorption of a small sphere of it in water has no strong, clear peak between 0.5 and 5 eV, but rises to 47 μm² per μm³ by 5 eV. The sphere's plasmon needs ε₁ near −3.5 and a small ε₂.", "From 0.3 eV, the lowest energy that is looked at, to 1.13 eV, ε₁ is negative for one polarisation and positive for another, and that is the widest of several such stretches. But to count as hyperbolic it has to be larger in size than ε₂ in both, and no such range is 0.05 eV wide. Within that stretch it comes nearest at 0.82 eV, where ε is −11 + 20i across c and 11 + 21i along c."]}, "run_times": {"this_property": ["r²SCAN single point with independent-particle optics (11 atoms, 7×7×7 k-mesh, 171 bands, k·p interpolation between the k-points): 2.6 min on 4 vCPUs (Intel Xeon)."]}}